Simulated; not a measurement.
{"series": "The hops that limit the travel of guests with a vacancy of Ge in germanium, at the charge -2", "what_changes": "the guest", "about": "These values are gathered from the members' own records, and the series may have further members that aren't given here. A pair of members is compared in the methods that have both. The methods disagree on it if two put it in opposite orders, each by more than any stated margin, and it's otherwise too close to tell if one is within that margin. Signs are counted likewise. A percentage is null where the mean size is within the margin. Agreement between methods doesn't show that they're right.", "quantities": [{"quantity": "the migration volume, in Å³", "methods_and_checks": ["Plane-wave PAW DFT, from supercells' stresses, with each method on its own lattice. This kind missed its check against measurements. The main methods missed five measured migration volumes, all small, by 93% of their mean size on average. Only one was in a host with a gap, germanium, where r²SCAN has the right sign but over twice the size. No saddle's anisotropy was checked. A migration volume can depend on the supercell's size, mostly in oxides and Ge. In r²SCAN a larger supercell changed 13 of 77 migration volumes by over 10% and 0.5 Å³, with a median of 19% among those. Ten of them were among the 32 in oxides, and two among the five in Ge."], "members": [{"member": "Se on a site of Ge paired with a vacancy of Ge", "note": "The atom that moves most is Ge.", "r²SCAN": -2.9, "HSE06": -3.1, "PBEsol": -2.6}, {"member": "Te on a site of Ge paired with a vacancy of Ge", "note": "The atom that moves most is Ge."}]}]}